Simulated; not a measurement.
{"series": "Exchange of hydroxide, oxide or water for NH₂OH, to give M(V) with 1 × hydroxylamine, at a net charge of 0", "what_changes": "the element M", "about": "These values are gathered from the members' own records, and the series may have further members that aren't given here. A pair of members is compared in the methods that have both. The methods disagree on it if two put it in opposite orders, each by more than any stated margin, and it's otherwise too close to tell if one is within that margin. Signs are counted likewise. A percentage is null where the mean size is within the margin. Agreement between methods doesn't show that they're right.", "quantities": [{"quantity": "log₁₀ K of exchange, with 12 outer waters", "methods_and_checks": ["Single points in def2-TZVPD and SMD water, with any CCSD(T) in a local approximation (DLPNO) and near its basis limit, on B3LYP-D4's structures and vibrations of the lowest forms that a learned potential proposed, at 25 °C. Any CCSD(T) has ωB97M-V's outer waters. All methods share their arrangements, which scatter by about 6 kJ/mol a solute, so small differences between members may be chance. We found too few measured constants of this sort to check it. As a rough guide, this is the check of our binding constants. Against 553 binding constants that were measured, or follow from measured constants, ωB97M-V's values with 12 outer waters were 2.5 powers of ten off on average (50% of their mean size), with a mean error of +1.8.", {"for": ["Nb", "Ta"], "about": "The local approximation can err more for a metal's oxo ions than for other species. On seven such reactions it was within 0.04 eV of canonical CCSD(T) for four, and off by 1.0, 2.2 and 2.3 powers of ten for the rest, the last being for HMnO₄'s pKa with no outer waters, which it puts at −2.0 against the canonical −4.3 (about 50% off)."}], "members": [{"member": "Nb", "note": "[NbO(OH)₃(H₂O)₂] + NH₂OH ⇌ [NbO(NH₂OH)(OH)₃(H₂O)] + H₂O.", "ωB97M-V": 4.3, "PBE0-D3(BJ)": 5.1, "r²SCAN-D4": 5.1, "CCSD(T)": 4.3}, {"member": "Mo", "note": "[MoO(OH)₃(H₂O)] + NH₂OH ⇌ [MoO(NH₂OH)(OH)₃(H₂O)].", "ωB97M-V": 4.2, "PBE0-D3(BJ)": 3.9, "r²SCAN-D4": 4.1}, {"member": "Ta", "note": "[TaO(OH)₃(H₂O)₂] + NH₂OH ⇌ [Ta(NH₂O)(OH)₄(H₂O)] + H₂O.", "ωB97M-V": 4.8, "PBE0-D3(BJ)": 4.6, "r²SCAN-D4": 5.4}]}, {"quantity": "log₁₀ K of exchange, with no outer waters", "methods_and_checks": ["Single points in def2-TZVPD and SMD water, with any CCSD(T) in a local approximation (DLPNO) and near its basis limit, on B3LYP-D4's structures and vibrations of the lowest forms that a learned potential proposed, at 25 °C. Each species' form was chosen by ωB97M-V, allowing for outer waters, and so needn't be its lowest without them, or in another method. We found too few measured constants of this sort to check it. As a rough guide, this is the check of our binding constants. Against 553 binding constants that were measured, or follow from measured constants, ωB97M-V's values with no outer waters were 9.3 powers of ten off on average (185% of their mean size), with a mean error of +9.3.", {"for": ["Nb", "Ta"], "about": "The local approximation can err more for a metal's oxo ions than for other species. On seven such reactions it was within 0.04 eV of canonical CCSD(T) for four, and off by 1.0, 2.2 and 2.3 powers of ten for the rest, the last being for HMnO₄'s pKa with no outer waters, which it puts at −2.0 against the canonical −4.3 (about 50% off)."}], "members": [{"member": "Nb", "note": "[NbO(OH)₃(H₂O)₂] + NH₂OH ⇌ [NbO(NH₂OH)(OH)₃(H₂O)] + H₂O.", "ωB97M-V": 2.7, "PBE0-D3(BJ)": 4.0, "r²SCAN-D4": 4.2, "LC-ωPBE-D3(BJ)": 3.6, "CCSD(T)": 2.7}, {"member": "Mo", "note": "[MoO(OH)₃(H₂O)] + NH₂OH ⇌ [MoO(NH₂OH)(OH)₃] + H₂O.", "ωB97M-V": 5.8, "PBE0-D3(BJ)": 7.1, "r²SCAN-D4": 7.4, "LC-ωPBE-D3(BJ)": 6.8}, {"member": "Ta", "note": "[TaO(OH)₃(H₂O)₂] + NH₂OH ⇌ [Ta(NH₂O)(OH)₄(H₂O)] + H₂O.", "ωB97M-V": 6.2, "PBE0-D3(BJ)": 6.8, "r²SCAN-D4": 7.5, "LC-ωPBE-D3(BJ)": 7.1}]}, {"quantity": "the product's shortest bond from the centre to that ligand, in Å", "methods_and_checks": ["B3LYP-D4 in C-PCM water, with no outer waters. Each species' form was chosen by ωB97M-V, allowing for outer waters, and so needn't be its lowest without them, or in another method."], "members": [{"member": "Nb", "note": "In [NbO(NH₂OH)(OH)₃(H₂O)].", "B3LYP-D4": 2.153}, {"member": "Mo", "note": "In [MoO(NH₂OH)(OH)₃].", "B3LYP-D4": 2.054}, {"member": "Ta", "note": "In [Ta(NH₂O)(OH)₄(H₂O)].", "B3LYP-D4": 2.052}]}]}